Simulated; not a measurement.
{"formula": "ZnSnP14", "space_group": "Pnma", "property": "electric field gradients and quadrupole couplings", "method": {"name": "r²SCAN", "program": "dft", "known_error": "In our tests on 74 crystals, 83 quadrupole couplings of various elements lay typically 10% from the measured ones, and within 25% four times in five, though small ones can be far off."}, "notes": ["The gradients are for atoms at rest. Vzz is the tensor's principal value of largest size. A coupling is the size of eQVzz/h, for the isotope's tabulated quadrupole moment Q (Stone, IAEA, INDC(NDS)-0833, 2021). A site's number counts its element's sites in the structure's order.", "Spin–orbit coupling is left out, which can move the gradients at and beside Sn. In our tests it moved some heavy elements' by next to nothing, and Bi's in Bi₂Se₃ by over half.", "The remaining notes are on the crystal's structure and ground state.", "The gap in r²SCAN is typically 20 to 30% too narrow, by our tests."], "caution": "Some of these results are doubtful; see the notes after them.", "structure": {"cell": {"a": 12.928, "b": 9.809, "c": 10.717}, "sites": [["Zn", "4c", 0.1728, 0.25, -0.0061], ["Sn", "4c", 0.3252, 0.25, 0.5936], ["P", "4c", 0.0262, 0.25, 0.8453], ["P", "4c", 0.0951, 0.25, 0.3946], ["P", "4c", 0.3168, 0.25, 0.8468], ["P", "4c", 0.4516, 0.25, 0.2228], ["P", "8d", 0.0239, 0.5776, 0.8521], ["P", "8d", 0.0573, 0.0825, 0.7135], ["P", "8d", 0.0874, 0.5773, 0.4101], ["P", "8d", 0.1434, 0.0523, 0.1242], ["P", "8d", 0.1869, 0.0785, 0.3204]], "relaxed_in": "r²SCAN", "starting_structure": "a calculated one from the Materials Project"}, "values": {"sites": {"Zn": {"Vzz_1e21_V_per_m2": 2.63, "asymmetry": 0.67, "Vzz_axis": "at 86° to its shortest bond (to P)", "isotope": "67Zn", "quadrupole_coupling_size_MHz": 7.76, "highest_NQR_line_MHz": 2.17}, "Sn": {"Vzz_1e21_V_per_m2": -19.7, "asymmetry": 0.19}, "P1": {"Vzz_1e21_V_per_m2": -7.51, "asymmetry": 0.51}, "P2": {"Vzz_1e21_V_per_m2": -9.4, "asymmetry": 0.34}, "P3": {"Vzz_1e21_V_per_m2": -6.94, "asymmetry": 0.52}, "P4": {"Vzz_1e21_V_per_m2": -9.69, "asymmetry": 0.24}, "P5": {"Vzz_1e21_V_per_m2": -9.91, "asymmetry": 0.15}, "P6": {"Vzz_1e21_V_per_m2": -9.14, "asymmetry": 0.18}, "P7": {"Vzz_1e21_V_per_m2": -9.09, "asymmetry": 0.21}, "P8": {"Vzz_1e21_V_per_m2": 8.55, "asymmetry": 0.81}, "P9": {"Vzz_1e21_V_per_m2": -9.97, "asymmetry": 0.14}}}, "ground_state": {"method": "r²SCAN", "program": "dft", "energy_above_hull_meV_per_atom": 0, "magnetic_order": "none"}, "notes_on_the_results": {"notes": ["Where the asymmetry is near 1, Vzz's sign and axis say little."]}, "run_times": {"this_property": ["r²SCAN single point with electric field gradients (64 atoms, 36 k-points): 29 s on 16 vCPUs (AMD EPYC)."]}}